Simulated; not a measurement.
{"formula": "KCl", "space_group": "Pm-3m", "property": "refractive index and optical absorption", "method": {"name": "r²SCAN+rVV10 by independent particles, moved to HSE06's gap, without excitons, local fields, phonons or spin–orbit coupling", "program": "dft", "known_error": "In our tests on 54 crystals with direct gaps over 1.2 eV, it missed the refractive index measured below the gap by 3% on average, while Abbe numbers were about a quarter too high, and absorption near the edge was often only half the measured."}, "notes": ["The onsets rest on HSE06's gap, which is too narrow in such halides, and leave out excitons, which lower a real edge and so take back part of that error. In our tests on five, that gap lay from 1.5 eV under the measured edge of absorption to 0.3 above it.", "The remaining notes are on the crystal's structure and ground state.", "A real form can lie above another if it is made at high pressure or temperature. DFT can also misrank two forms, as r²SCAN puts rutile above anatase, and hcp Co above bcc.", "The gap of a halide in r²SCAN+rVV10 is typically 25 to 35% too narrow, by our tests."], "structure": {"cell": {"a": 3.733}, "sites": [["K", "1a", 0, 0, 0], ["Cl", "1b", 0.5, 0.5, 0.5]], "relaxed_in": "r²SCAN+rVV10", "starting_structure": "a calculated one from the Materials Project"}, "values": {"refractive_index_at_long_wavelengths": 1.63, "electronic_permittivity": 2.65, "refractive_index_at_589_nm": 1.64, "abbe_number": 52, "onset_of_direct_absorption_at_1_per_μm_eV": 6.76, "onset_above_band_gap_eV": 0.25, "onset_of_direct_absorption_at_10_per_μm_eV": 7.49, "direct_absorption_at_589_nm_per_μm": 0, "efficiency_of_an_ideal_solar_cell_0.5_μm_thick_by_direct_absorption_percent": 0.0}, "measured": ["Measured on KCl (NaCl structure, Fm-3m): electronic permittivity 2.13 (square of refractive index).", "Measured on KCl (rock salt, Fm-3m): electronic permittivity 2.2.", "Measured on KCl (rock-salt, Fm-3m): electronic permittivity 2.13 (square of optical refractive index).", "Measured on KCl (sylvine, Fm-3m): refractive index 1.4904 (at 589.3 nm, 298 K).", "Measured on KCl (sylvite, Fm-3m): refractive index 1.4904 (at 589.33 nm, in air).", "Measured on KCl (sylvite): refractive index 1.49 (infrared window)."], "ground_state": {"method": "r²SCAN+rVV10", "program": "dft", "energy_above_hull_meV_per_atom": 30, "magnetic_order": "none"}, "notes_on_the_results": {"notes": ["Every transition is moved up by 0.66 eV, which makes the least direct gap 6.75 eV, as in HSE06. The band gap in HSE06 is 6.52 eV, and without phonons nothing is absorbed between the two.", "The transition across r²SCAN+rVV10's least direct gap, at Γ, is allowed: its Kane energy 2|p|²/m is 8.66 eV, as a mean over polarisations. That is summed over the 3 transitions within about 0.03 eV of the lowest.", "Up to 14 eV, the mean ε₂, smoothed by 0.1 eV, has peaks of 6.1 at 9.3 eV, 3.9 at 10.7 eV and 5.4 at 11.8 eV.", "The remaining notes are on the crystal's structure and ground state.", "The crystal lies 30 meV per atom above another structure of this formula, a measured one (COD 9003112) in space group Fm-3m."]}, "run_times": {"this_property": ["HSE06 single point with band energies (2 atoms, 5×5×5 k-mesh, bands at 2 k-points): 5 s on 16 vCPUs (AMD EPYC).", "r²SCAN+rVV10 single point with independent-particle optics (2 atoms, 500 k-points, 20 bands, k·p interpolation between the k-points): 9 s on 4 vCPUs (AMD EPYC).", "r²SCAN+rVV10 single point with independent-particle optics (2 atoms, 500 k-points, 1 k-point for the optics, 7 empty bands): 4 s on 4 vCPUs (AMD EPYC).", "Together these used 2.2 vCPU-minutes."]}}